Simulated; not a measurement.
{"material": "amorphous Si₈₅B₁₅ oxynitride with 85% N", "nominal_atomic_percent": {"B": 6.38, "N": 48.84, "O": 8.62, "Si": 36.16}, "how_its_cells_were_made": "The learned potential PET-MAD-S 1.6 cooled 6 melts of about 100 atoms (starting temperature 4000 to 4300 K) at 110 to 120 K/ps, with its pressure corrected to DFT's, to 45% of their starting temperature, and then to 300 K in a few ps. VASP, in r²SCAN+rVV10 without spin, then relaxed each glass's atoms and volume at 0 K. Springs kept the hot anions from pairing. So fast a quench leaves more disorder than a real glass has, and the composition may really crystallise or unmix.", "caution": "Some of these results are doubtful; see the notes after them.", "cell": "Number 2 of 6. One cell's values scatter about the glass's.", "atoms_in_the_cell": {"B": 7, "N": 51, "O": 8, "Si": 37}, "structure": {"method": "A learned potential's quench, last relaxed in r²SCAN+rVV10 by our DFT code.", "cubic_cell_side_angstrom": 10.511, "positions_angstrom": {"B": [[0.57, 6.18, 7.35], [3.93, 8.25, 2.73], [3.23, 0.03, 3.22], [5.94, 8.44, 4.29], [4.85, 6.32, 1.39], [1.93, 2.98, 3.79], [0.07, 0.21, 4.71]], "N": [[10.44, 3.05, 10.14], [6.2, 9.53, 5.21], [8.85, 5.37, 9.17], [1.11, 2.69, 2.62], [10.06, 0.36, 9.42], [1.38, 1.84, 7.76], [6.6, 3.29, 7.97], [9.4, 2.19, 7.47], [10.16, 4.83, 1.33], [0.6, 7.51, 2.6], [8.48, 6.99, 1.29], [1.45, 3.1, 5.18], [3.13, 5.51, 5.11], [3.03, 9.89, 7.41], [4.03, 7.7, 9.24], [7.4, 0.47, 8.81], [8.63, 9.47, 7.02], [0.67, 0.01, 5.98], [3.99, 4.37, 8.71], [5.36, 1.56, 4.25], [7.46, 3.84, 10.47], [4.65, 2.6, 0.31], [6.13, 3.21, 2.4], [4.42, 5.51, 0.3], [9.91, 1.52, 4.69], [8.71, 9.73, 1.17], [6.16, 6.03, 8.55], [6.75, 1.11, 0.88], [2.85, 9.24, 2.69], [7.0, 1.04, 6.32], [4.33, 7.69, 1.49], [0.43, 10.33, 3.37], [4.48, 7.32, 6.67], [3.09, 0.3, 4.68], [5.9, 5.88, 2.21], [9.5, 1.45, 1.64], [7.61, 6.99, 6.36], [8.72, 8.36, 9.41], [10.31, 7.26, 7.67], [4.19, 3.04, 6.21], [7.95, 5.49, 3.63], [9.62, 7.6, 5.0], [5.98, 8.89, 7.82], [4.62, 10.27, 10.2], [4.55, 7.93, 4.02], [3.76, 0.96, 2.18], [1.23, 5.1, 7.16], [3.46, 3.1, 3.76], [1.99, 8.05, 5.24], [6.43, 8.81, 0.22], [7.13, 7.91, 3.66]], "O": [[0.22, 6.94, 10.41], [0.91, 9.78, 0.9], [5.67, 4.64, 4.66], [2.46, 1.1, 9.98], [2.3, 3.94, 0.58], [7.64, 0.53, 3.45], [4.25, 1.65, 8.24], [0.69, 5.61, 4.46]], "Si": [[0.63, 7.23, 4.34], [9.13, 7.93, 6.59], [6.63, 0.6, 4.71], [3.92, 1.76, 5.1], [8.02, 0.59, 1.9], [3.56, 7.19, 5.24], [4.81, 3.13, 7.79], [9.2, 4.23, 10.46], [10.06, 0.09, 0.59], [7.33, 6.71, 2.48], [7.67, 1.9, 7.61], [7.22, 4.69, 8.92], [2.17, 9.75, 5.84], [4.72, 8.57, 0.07], [4.75, 2.25, 2.83], [1.57, 4.77, 5.56], [10.43, 1.51, 3.06], [8.07, 6.86, 4.7], [6.36, 10.48, 10.14], [0.82, 3.54, 1.08], [4.16, 4.23, 4.98], [9.61, 6.93, 9.21], [3.75, 4.01, 10.39], [6.37, 2.77, 0.76], [6.48, 4.65, 3.25], [8.03, 8.39, 0.43], [4.54, 6.0, 9.17], [6.92, 9.87, 6.77], [8.83, 9.93, 8.66], [1.19, 9.15, 2.37], [3.79, 1.04, 0.44], [2.74, 0.96, 8.32], [10.21, 6.55, 1.42], [4.24, 8.66, 7.79], [10.5, 1.94, 8.8], [0.32, 1.83, 6.22], [6.18, 7.21, 7.27]]}}, "density": {"method": "The volume that VASP's r²SCAN+rVV10 gave after the learned potential's quench.", "known_error": "It was 4% from the measured density (root mean square) in 45 oxide glasses and dense films.", "g_per_cm3": 2.8}, "thermal_conductivity": {"method": "Calculated by the harmonic theory of Allen and Feldman, in r²SCAN+rVV10 without spin, by our plane-wave PAW DFT code. That relaxed the cell's atoms again at its volume, to 0.003 eV/Å, and found its force constants by perturbation theory, at 500 eV and Γ. They were interpolated to 4×4×4 wavevectors, with the long-ranged forces of the Born charges. A mode's diffusivity sums its couplings to the others by the heat flux, and we gave that sum's delta function a Gaussian's standard deviation of 1.9 meV, which is four spacings of the lower half of the modes. The modes have Bose–Einstein statistics, and the structure is frozen at every temperature. Anharmonicity, the long free paths of sound waves, any electrons' heat and a film's interfaces are left out.", "known_error": "It usually reads low, and it failed its check on films. For about 55 bulk oxide glasses at room temperature, it gave a median 0.8 of the measured value, and 0.65 to 1.1 for eight in ten. About a quarter of those were measured as diffusivities, which we multiplied by our own heat capacities. For 19 oxide and nitride films the median was 0.8 too, but that range was 0.5 to 1.6, and it predicted the changes between one laboratory's films no better than assuming none. In–Zn and In–Ga–Zn oxides read 0.45 to 0.75, and no oxide of Hf or Zr could be checked. Other temperatures are nearly unchecked, and the cold values can be much lower still, as Si₃N₄'s was at 100 K.", "cautions": ["Some of these results are doubtful; see the notes after them."], "at_300_k_w_per_m_k": 1.25, "along_x_y_and_z_at_300_k_w_per_m_k": [1.12, 1.25, 1.36], "by_temperature_w_per_m_k": {"100 K": 0.451, "150 K": 0.728, "200 K": 0.948, "250 K": 1.12, "300 K": 1.25, "400 K": 1.42, "500 K": 1.53, "600 K": 1.6}, "notes_on_the_results": {"cautions": ["In this cell, halving or doubling the Gaussian changes the value at 100 K by 15%."]}}, "dielectric_response": {"method": "Perturbation theory in r²SCAN+rVV10 by our DFT code, on a shifted 2×2×2 mesh, with the ions' part from the harmonic modes at Γ. One soft mode can dominate that part in a cell.", "known_error": "These weren't themselves checked against measurements. In 356 oxide cells both constants were a median 2% above those of a method in VASP, whose static constant erred by about 25% against measured oxides. That one was 1.6 to 1.8 times too high for five of nine films with much La or Zr, and only 0.4 to 0.6 of the four highest measured constants, those of Nb₂O₅, SrTa₂O₆, LaLuO₃ and a bismuth borate.", "electronic_dielectric_constant": 3.71, "static_dielectric_constant": 7.27, "mean_born_charges_e": {"B": 1.98, "N": -2.31, "O": -1.97, "Si": 3.24}}, "notes_on_the_results": {"caution": ["In this cell, as last relaxed in r²SCAN+rVV10 by our DFT code, boron has only two neighbours within 2 Å at 1 of 7 sites. The learned potential's fast quench often leaves such atoms, which a real glass needn't have. In r²SCAN+rVV10, cells with them typically have a harmonic mode at 1,800 to 2,100 cm⁻¹, which cells without them lack."]}, "run_times": ["r²SCAN+rVV10 relaxation, perturbation theory with a field and Allen–Feldman sums in our DFT code (103 atoms): 370 s on 16 vCPUs (AMD EPYC)."]}